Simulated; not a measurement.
{"formula": "PdGa4Al", "space_group": "I4/mcm", "property": "plasma frequency and Fermi velocity", "method": {"name": "r²SCAN", "program": "The DFT code and BoltzTraP2 26.3.1", "known_error": "In our tests on 28 metals, its plasma frequencies missed the measured ones by 13% in the median and were mostly too high, most of all in the magnets Fe and FeSn, at 1.7 and 2.6 times the measured."}, "notes": ["BoltzTraP2 interpolated the bands from 1608 irreducible k-points. The sums over the Fermi surface are at 300 K, without spin–orbit coupling. The plasma frequency is Drude's, unscreened. All electrons are taken to have one mean free path λ, which isn't calculated. Correlations that make electrons heavier are left out."], "structure": {"cell": {"a": 6.39, "c": 9.911}, "sites": [["Pd", "4a", 0, 0, 0.25], ["Ga", "16l", 0.1456, 0.6456, 0.1387], ["Al", "4c", 0, 0, 0]], "relaxed_in": "r²SCAN", "starting_structure": "a calculated one from the Alexandria database"}, "values": {"plasma_frequency_eV": 4.59, "rms_fermi_velocity_1e5_m_per_s": 9.38, "resistivity_times_mean_free_path_1e-16_ohm_m2": 23.8, "lowest_plasma_frequency_eV": 3.46, "highest_plasma_frequency_eV": 6.28, "resistivity_times_mean_free_path_along_best_axis_1e-16_ohm_m2": 14.0, "resistivity_times_mean_free_path_along_worst_axis_1e-16_ohm_m2": 36.8}, "ground_state": {"method": "r²SCAN", "program": "dft", "energy_above_hull_meV_per_atom": 48, "magnetic_order": "none"}, "notes_on_the_results": {"notes": ["The plasma frequency is 3.46 eV in the ab plane and 6.28 along c, with a root mean square of 4.59. On their own k-mesh, these sums have 0.15 states per eV and atom at the Fermi level.", "The resistivity times λ is 36.8 × 10⁻¹⁶ Ω m² in the ab plane and 14.0 along c, with a harmonic mean of 23.8."]}, "run_times": {"this_property": ["r²SCAN single point with band energies (12 atoms, 6×6×6 k-mesh, bands at 48 k-points): 17 s on 4 vCPUs (AMD EPYC).", "r²SCAN single point with band energies, 8 runs (12 atoms, 6×6×6 k-mesh): from 9 s (bands at 105 k-points) to 42 s (bands at 1,608 k-points) on 16 vCPUs (AMD EPYC), summing to 2.9 min.", "BoltzTraP2, band interpolation and Boltzmann transport, 5 runs (12 atoms, 5 bands): from 9 s (48 irreducible k-points) to 23 s (1,608 irreducible k-points) on 4 vCPUs (AMD EPYC), summing to 65 s.", "Together these used 52 vCPU-minutes."]}}